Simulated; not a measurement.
{"formula": "NaPt2Se3", "space_group": "P6_3mc", "property": "band gap under pressure", "method": {"name": "r²SCAN, from cells of slightly less and more volume with the shape and atoms relaxed, at 0 K", "program": "dft", "known_error": "In our tests of r²SCAN on nine mostly stiff crystals without moments, the gap's dE/d ln V was on average 1.0 eV from the measured one and its dE/dP 7 meV per GPa, though a soft crystal's error per GPa can be many times that."}, "notes": ["The slopes leave out spin–orbit coupling, which can change them.", "The remaining notes are on the crystal's structure and ground state.", "The gap in r²SCAN is typically 20 to 30% too narrow, by our tests.", "With spin–orbit coupling a gap in r²SCAN is usually too narrow, so it needn't be nearer the real one than the gap without."], "caution": "Some of these results are doubtful; see the notes after them.", "structure": {"cell": {"a": 7.418, "c": 11.555}, "sites": [["Na", "2a", 0, 0, 0], ["Na", "2b", "1/3", "2/3", 0.1216], ["Pt", "2b", "1/3", "2/3", 0.8066], ["Pt", "6c", 0.1659, 0.8341, 0.314], ["Se", "6c", 0.16, 0.84, 0.7034], ["Se", "6c", 0.4988, 0.5012, 0.4194]], "relaxed_in": "r²SCAN", "starting_structure": "a calculated one from the Materials Project"}, "values": {"gap_slope_with_pressure_meV_per_GPa": -22.9, "gap_slope_with_log_volume_eV": 0.71, "least_direct_gap_slope_with_log_volume_eV": 0.74, "hydrostatic_bulk_modulus_GPa": 31.2}, "ground_state": {"method": "r²SCAN", "program": "dft", "energy_above_hull_meV_per_atom": 0, "band_gap_eV": 1.18, "band_gap_with_spin_orbit_eV": 1.03, "magnetic_order": "none"}, "notes_on_the_results": {"notes": ["With 2% less and more volume (steps of 0.02 in ln V), and the shape and atoms relaxed, the pressure changes by +0.67 and −0.57 GPa, which is a bulk modulus of 31.2 GPa. Each 1% of volume changes a by 0.11% and c by 0.78%.", "The r²SCAN gap changes by −14 meV when squeezed and by +14 meV when stretched, so dE/d ln V is 0.71 eV and dE/dP is −22.9 meV per GPa.", "The least direct gap changes by −16 meV when squeezed and by +14 meV when stretched, so its dE/d ln V is 0.74 eV and its dE/dP is −23.9 meV per GPa.", "A slope of under 1 eV in the volume is within the method's error, so even its sign is unsure.", "The remaining notes are on the crystal's structure and ground state.", "The ground state's band edges weren't searched for again with spin–orbit coupling, so its gap with that may be too wide."]}, "run_times": {"this_property": ["r²SCAN relaxation in a fixed cell, 5 runs (24 atoms, 100 k-points): from 44 s (3 steps) to 76 s (4 steps) on 16 vCPUs (Intel Xeon), summing to 5.2 min.", "r²SCAN single point with band energies, 3 runs (24 atoms, 18 k-points, bands at 27 k-points): 30 to 32 s each on 16 vCPUs (Intel Xeon), summing to 94 s.", "Together these used 1.8 vCPU-hours."]}}